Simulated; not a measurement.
{"formula": "C10H12ClNO3", "space_group": "P2_1", "property": "electric field gradients and quadrupole couplings", "method": {"name": "r²SCAN+rVV10", "program": "dft", "known_error": "In our tests on 74 crystals, 83 quadrupole couplings of various elements lay typically 10% from the measured ones, and within 25% four times in five, though small ones can be far off."}, "notes": ["The gradients are for atoms at rest. Vzz is the tensor's principal value of largest size. A coupling is the size of eQVzz/h, for the isotope's tabulated quadrupole moment Q (Stone, IAEA, INDC(NDS)-0833, 2021). A site's number counts its element's sites in the structure's order.", "Our tests had no ²H, and no ¹⁴N in a molecule. Where water or a CH₃, NH₃ or NH₄ group turns, a measured coupling is an average, and can be far smaller.", "The remaining notes are on the crystal's structure and ground state.", "In a crystal of molecules, the gap in r²SCAN+rVV10 was typically 35 to 45% narrower than by G₀W₀ in our tests."], "caution": "Some of these results are doubtful; see the notes after them.", "values": {"sites": {"C1": {"Vzz_1e21_V_per_m2": 2.75, "asymmetry": 0.21}, "C2": {"Vzz_1e21_V_per_m2": 0.8, "asymmetry": 0.75}, "C3": {"Vzz_1e21_V_per_m2": 3.6, "asymmetry": 0.28}, "C4": {"Vzz_1e21_V_per_m2": 2.86, "asymmetry": 0.88}, "C5": {"Vzz_1e21_V_per_m2": 2.89, "asymmetry": 0.35}, "C6": {"Vzz_1e21_V_per_m2": 3.91, "asymmetry": 0.08}, "C7": {"Vzz_1e21_V_per_m2": 3.69, "asymmetry": 0.08}, "C8": {"Vzz_1e21_V_per_m2": 3.63, "asymmetry": 0.23}, "C9": {"Vzz_1e21_V_per_m2": 2.78, "asymmetry": 0.4}, "C10": {"Vzz_1e21_V_per_m2": -2.89, "asymmetry": 0.49}, "H1": {"Vzz_1e21_V_per_m2": 2.79, "asymmetry": 0.02, "isotope": "2H", "quadrupole_coupling_size_MHz": 0.193, "highest_NQR_line_MHz": 0.145}, "H2": {"Vzz_1e21_V_per_m2": 2.59, "asymmetry": 0.06, "isotope": "2H", "quadrupole_coupling_size_MHz": 0.179, "highest_NQR_line_MHz": 0.137}, "H3": {"Vzz_1e21_V_per_m2": 2.78, "asymmetry": 0.08, "isotope": "2H", "quadrupole_coupling_size_MHz": 0.192, "highest_NQR_line_MHz": 0.148}, "H4": {"Vzz_1e21_V_per_m2": 2.62, "asymmetry": 0.07, "isotope": "2H", "quadrupole_coupling_size_MHz": 0.181, "highest_NQR_line_MHz": 0.139}, "H5": {"Vzz_1e21_V_per_m2": 2.73, "asymmetry": 0.06, "isotope": "2H", "quadrupole_coupling_size_MHz": 0.188, "highest_NQR_line_MHz": 0.144}, "H6": {"Vzz_1e21_V_per_m2": 2.61, "asymmetry": 0.04, "isotope": "2H", "quadrupole_coupling_size_MHz": 0.181, "highest_NQR_line_MHz": 0.137}, "H7": {"Vzz_1e21_V_per_m2": 2.71, "asymmetry": 0.01, "isotope": "2H", "quadrupole_coupling_size_MHz": 0.187, "highest_NQR_line_MHz": 0.141}, "H8": {"Vzz_1e21_V_per_m2": 3.18, "asymmetry": 0.18, "isotope": "2H", "quadrupole_coupling_size_MHz": 0.219, "highest_NQR_line_MHz": 0.174}, "H9": {"Vzz_1e21_V_per_m2": 2.67, "asymmetry": 0.07, "isotope": "2H", "quadrupole_coupling_size_MHz": 0.185, "highest_NQR_line_MHz": 0.142}, "H10": {"Vzz_1e21_V_per_m2": 2.88, "asymmetry": 0.18, "isotope": "2H", "quadrupole_coupling_size_MHz": 0.199, "highest_NQR_line_MHz": 0.158}, "H11": {"Vzz_1e21_V_per_m2": 2.53, "asymmetry": 0.03, "isotope": "2H", "quadrupole_coupling_size_MHz": 0.175, "highest_NQR_line_MHz": 0.133}, "H12": {"Vzz_1e21_V_per_m2": 2.81, "asymmetry": 0.07, "isotope": "2H", "quadrupole_coupling_size_MHz": 0.194, "highest_NQR_line_MHz": 0.149}, "O1": {"Vzz_1e21_V_per_m2": 16.4, "asymmetry": 0.94, "isotope": "17O", "quadrupole_coupling_size_MHz": 10.1, "highest_NQR_line_MHz": 2.7}, "O2": {"Vzz_1e21_V_per_m2": -18.5, "asymmetry": 0.97, "isotope": "17O", "quadrupole_coupling_size_MHz": 11.5, "highest_NQR_line_MHz": 3.05}, "O3": {"Vzz_1e21_V_per_m2": -15.7, "asymmetry": 0.97, "isotope": "17O", "quadrupole_coupling_size_MHz": 9.7, "highest_NQR_line_MHz": 2.58}, "N": {"Vzz_1e21_V_per_m2": -8.36, "asymmetry": 0.1, "isotope": "14N", "quadrupole_coupling_size_MHz": 4.13, "highest_NQR_line_MHz": 3.2}, "Cl": {"Vzz_1e21_V_per_m2": 34.4, "asymmetry": 0.19, "Vzz_axis": "towards a neighbouring C", "isotope": "35Cl", "quadrupole_coupling_size_MHz": 68.0, "highest_NQR_line_MHz": 34.2}}}, "structure": {"cell": {"a": 7.098, "b": 7.343, "c": 9.437, "beta": 95.55}, "sites": [["C", "2a", 0.0717, 0, 0.3965], ["C", "2a", 0.1083, 0.6723, 0.8102], ["C", "2a", 0.1177, 0.5506, 0.6784], ["C", "2a", 0.1183, 0.0437, 0.5386], ["C", "2a", 0.1427, 0.5388, 0.9351], ["C", "2a", 0.2072, 0.9081, 0.3255], ["C", "2a", 0.2814, 0.4063, 0.8763], ["C", "2a", 0.2883, 0.2207, 0.945], ["C", "2a", 0.3825, 0.8688, 0.396], ["C", "2a", 0.4134, 0.9228, 0.5375], ["H", "2a", 0.025, 0.2466, 0.1904], ["H", "2a", 0.0125, 0.4635, 0.9499], ["H", "2a", 0.0188, 0.1134, 0.6001], ["H", "2a", 0.1451, 0.1634, 0.9337], ["H", "2a", 0.1763, 0.8636, 0.2161], ["H", "2a", 0.2037, 0.6137, 0.6012], ["H", "2a", 0.2235, 0.7717, 0.8183], ["H", "2a", 0.3429, 0.6199, 0.0806], ["H", "2a", 0.3361, 0.235, 0.0582], ["H", "2a", 0.3637, 0.0708, 0.786], ["H", "2a", 0.4244, 0.4665, 0.8843], ["H", "2a", 0.493, 0.8009, 0.3449], ["O", "2a", 0.2036, 0.6203, 0.0663], ["O", "2a", 0.2104, 0.3847, 0.7305], ["O", "2a", 0.416, 0.101, 0.8845], ["N", "2a", 0.2873, 0.0058, 0.6084], ["Cl", "2a", 0.3687, 0.3785, 0.3678]], "relaxed_in": "r²SCAN+rVV10", "starting_structure": "a measured one from the Crystallography Open Database"}, "ground_state": {"method": "r²SCAN+rVV10", "program": "dft", "energy_above_hull_meV_per_atom": 264, "magnetic_order": "none"}, "notes_on_the_results": {"notes": ["By Löwdin's projections, Cl's p orbital along the axis of Vzz holds 1.28 electrons, and the two across it 1.93 each on average. These counts move charge from anions to cations, so they compare only between sites with like neighbours, and to about 0.03 electron. In our tests such counts followed large changes of a gradient, but not always those of about 10%.", "Where the asymmetry is near 1, Vzz's sign and axis say little."]}, "run_times": {"this_property": ["r²SCAN+rVV10 single point with electric field gradients (54 atoms, 90 k-points): 20 s on 16 vCPUs (AMD EPYC).", "r²SCAN+rVV10 single point (54 atoms, 90 k-points): 35 s on 16 vCPUs (AMD EPYC).", "Together these used 15 vCPU-minutes."]}}